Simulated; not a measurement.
{"formula": "KBaVF6", "space_group": "P3m1", "property": "magnetic ground state among collinear orders", "method": {"name": "r²SCAN+U (U = 1 eV on V)", "program": "dft", "known_error": "On oxides and halides with a U in our tests, it told rightly whether a magnet has a net moment or is an antiferromagnet in 158 of 184, missed measured ordered moments by 0.3 μB on average, and gave an order to 10 of 11 that really have none. Its competing phases and elements may have used any of our builds. Put on one zero, their energies agreed within 0.13 meV per atom in nine of ten, but about one magnetic run in fifty ended in another state."}, "notes": ["The moments are spins alone, and a site's is that within a sphere whose radius is about 0.4 of its atom's shortest bond.", "In our tests on five chlorides and bromides, the gap in r²SCAN with a U was up to 1.5 eV too narrow. We have tested no fluoride, whose gap may be several eV too narrow."], "caution": "Some of these results are doubtful; see the notes after them.", "structure": {"cell": {"a": 5.725, "c": 4.534}, "sites": [["K", "1a", 0, 0, 0], ["Ba", "1b", "1/3", "2/3", 0.4419], ["V", "1c", "2/3", "1/3", 0.7357], ["F", "3d", 0.4985, 0.5015, 0.9564], ["F", "3d", 0.8291, 0.1709, 0.4962]], "relaxed_in": "r²SCAN+U (U = 1 eV on V)", "starting_structure": "a calculated one from the Alexandria database"}, "values": {"magnetic_order": "ferromagnetic", "kind_of_order_is_decided_in_this_method": false, "net_moment_μB_per_formula_unit": 2.0, "magnetisation_T": 0.18, "site_moments_μB": {"V": 1.53}, "list_of_orders": [{"order": "spins opposed in none of the V–V pairs at 4.53 Å and 2/3 at 5.72 Å", "energy_meV_per_magnetic_atom": -0.2}, {"order": "spins opposed in all of the V–V pairs at 4.53 Å and 2/3 at 5.72 Å", "energy_meV_per_magnetic_atom": -0.2}, {"order": "parallel spins", "energy_meV_per_magnetic_atom": 0}, {"order": "spins opposed in all of the V–V pairs at 4.53 Å and none at 5.72 Å", "energy_meV_per_magnetic_atom": 0.0}]}, "ground_state": {"method": "r²SCAN+U", "program": "dft", "energy_above_hull_meV_per_atom": 0}, "notes_on_the_results": {"notes": ["By their coarse meshes of k-points, the list's energies can be several meV off.", "The lowest orders that were compared lie within 1 meV per magnetic atom of each other, so in this method the crystal would order only below about 10 K, if at all, unless other pairs of spins couple more strongly.", "The magnetic order is undecided, since the lowest states are too close to rank with confidence. One of them has opposed spins and no net moment, and the values are for another.", "No state is clearly lower than this one, of those found from five collinear starts. The list's distances and energies, per V, are from rougher runs with fewer k-points, on the structure relaxed from parallel spins. With the full k-points, and relaxed only where that promised a gain, the best other state lies 0.2 meV per V lower. That is so slight that parallel spins are shown by convention. In the rougher runs, an opposed order at −0.2 meV per V has a gap in r²SCAN+U that is 0.09 eV wider than parallel spins'. The list leaves out the state without moments, which lies at +2188.", "The electrons with a U may settle in several states, and this is the lowest that a search found in this cell."]}}